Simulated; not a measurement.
{"formula": "Sc3IrIn3Ge2", "space_group": "P-62m", "property": "electric field gradients and quadrupole couplings", "method": {"name": "r²SCAN", "program": "dft", "known_error": "These runs use's own PAW data, which differ from the ground state's."}, "notes": ["The gradients are for atoms at rest. Vzz is the tensor's principal value of largest size. A coupling is the size of eQVzz/h, for the isotope's tabulated quadrupole moment Q (Stone, IAEA, INDC(NDS)-0833, 2021).", "Spin–orbit coupling is left out, which can move the gradients at and beside Ir and In. In our tests it moved some heavy elements' by next to nothing, and Bi's in Bi₂Se₃ by over half."], "caution": "Some of these results are doubtful; see the notes after them.", "values": {"sites": {"Sc": {"Vzz_1e21_V_per_m2": -1.83, "asymmetry": 0.45, "isotope": "45Sc", "quadrupole_coupling_size_MHz": 9.73, "highest_NQR_line_MHz": 2.04}, "Ir": {"Vzz_1e21_V_per_m2": 4.3, "asymmetry": 0.0, "Vzz_axis": "along c", "isotope": "191Ir", "quadrupole_coupling_size_MHz": 84.8, "highest_NQR_line_MHz": 42.4}, "In": {"Vzz_1e21_V_per_m2": -14.5, "asymmetry": 0.47, "isotope": "115In", "quadrupole_coupling_size_MHz": 270, "highest_NQR_line_MHz": 44.2}, "Ge": {"Vzz_1e21_V_per_m2": -6.61, "asymmetry": 0.0, "isotope": "73Ge", "quadrupole_coupling_size_MHz": 31.3, "highest_NQR_line_MHz": 5.22}}}, "structure": {"cell": {"a": 7.072, "c": 4.151}, "sites": [["Sc", "3f", 0.4001, 0, 0], ["Ir", "1a", 0, 0, 0], ["In", "3g", 0.7493, 0, 0.5], ["Ge", "2d", "1/3", "2/3", 0.5]], "relaxed_in": "r²SCAN", "starting_structure": "a calculated one from the Alexandria database"}, "ground_state": {"method": "r²SCAN", "program": "dft", "energy_above_hull_meV_per_atom": 42, "magnetic_order": "none"}, "notes_on_the_results": {"notes": ["By Löwdin's projections in the DFT code, Ir's d orbitals hold 8.17 electrons, and dxy + dx²−y² − (dxz + dyz)/2 − dz² is +0.06, with z along the axis of Vzz. These counts move charge from anions to cations, so they compare only between sites with like neighbours, and to about 0.03 electron. A positive imbalance makes Vzz more positive, but uneven p orbitals, which aren't counted, often outweigh it.", "The gradient at Ir is less sure than the known error says.", "At Sc, In and Ge, a coarser mesh of k-points may change the gradient by up to a quarter, or by 0.04 × 10²¹ V/m² where it is small."]}, "run_times": {"this_property": ["r²SCAN single point with electric field gradients (9 atoms, 2,880 k-points): 2.3 min on 4 vCPUs (Intel Xeon).", "r²SCAN single point with electric field gradients on a coarser k-mesh as a check (9 atoms, 1,215 k-points): 46 s on 4 vCPUs (Intel Xeon).", "r²SCAN single point (9 atoms, 588 k-points): 29 s on 4 vCPUs (Intel Xeon).", "Together these used 14 vCPU-minutes."]}}